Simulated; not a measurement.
{"formula": "La3CoGe", "space_group": "P2_1/m", "property": "electric field gradients and quadrupole couplings", "method": {"name": "r²SCAN", "program": "dft", "known_error": "In our tests on 74 crystals, 83 quadrupole couplings of various elements lay typically 10% from the measured ones, and within 25% four times in five, though small ones can be far off."}, "notes": ["The gradients are for atoms at rest. Vzz is the tensor's principal value of largest size. A coupling is the size of eQVzz/h, for the isotope's tabulated quadrupole moment Q (Stone, IAEA, INDC(NDS)-0833, 2021). A site's number counts its element's sites in the structure's order.", "The remaining notes are on the crystal's structure and ground state.", "r²SCAN puts the magnetic metals Cr, Fe and Co too low in energy beside many of their compounds, so one that has been made can seem unstable, most of all where that element is among its competing phases."], "caution": "Some of these results are doubtful; see the notes after them.", "values": {"sites": {"La1": {"Vzz_1e21_V_per_m2": 19.7, "asymmetry": 0.29, "isotope": "139La", "quadrupole_coupling_size_MHz": 98.1, "highest_NQR_line_MHz": 20.9}, "La2": {"Vzz_1e21_V_per_m2": 12.5, "asymmetry": 0.65, "isotope": "139La", "quadrupole_coupling_size_MHz": 62.4, "highest_NQR_line_MHz": 12.8}, "Co": {"Vzz_1e21_V_per_m2": 9.29, "asymmetry": 0.69, "Vzz_axis": "at 14° to its shortest bond (to La)", "isotope": "59Co", "quadrupole_coupling_size_MHz": 94.4, "highest_NQR_line_MHz": 19.2}, "Ge": {"Vzz_1e21_V_per_m2": -2.41, "asymmetry": 0.5, "isotope": "73Ge", "quadrupole_coupling_size_MHz": 11.4, "highest_NQR_line_MHz": 1.87}}}, "structure": {"cell": {"a": 5.64, "b": 7.011, "c": 7.15, "beta": 107.31}, "sites": [["La", "2e", 0.1168, 0.25, 0.1251], ["La", "4f", 0.3246, 0.0203, 0.7052], ["Co", "2e", 0.6811, 0.25, -0.0003], ["Ge", "2e", 0.8179, 0.25, 0.6896]], "relaxed_in": "r²SCAN", "starting_structure": "a calculated one from the Alexandria database"}, "ground_state": {"method": "r²SCAN", "program": "dft", "energy_above_hull_meV_per_atom": 105, "magnetic_order": "none"}, "notes_on_the_results": {"notes": ["By Löwdin's projections, Co's d orbitals hold 7.96 electrons, and dxy + dx²−y² − (dxz + dyz)/2 − dz² is +0.03, with z along the axis of Vzz. These counts move charge from anions to cations, so they compare only between sites with like neighbours, and to about 0.03 electron. A positive imbalance makes Vzz more positive, but uneven p orbitals, which aren't counted, often outweigh it.", "At La1, La2 and Ge, a coarser mesh of k-points may change the gradient by up to a quarter, or by 0.04 × 10²¹ V/m² where it is small."]}, "run_times": {"this_property": ["r²SCAN single point with electric field gradients, 2 runs (10 atoms): 45 s (720 k-points) and 84 s (1,408 k-points) on 16 vCPUs (Intel Xeon).", "r²SCAN single point (10 atoms, 336 k-points): 16 s on 16 vCPUs (AMD EPYC).", "Together these used 39 vCPU-minutes."]}}